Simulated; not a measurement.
{"formula": "Mn3Pd12Pt", "space_group": "P4/mmm", "property": "relaxed structure and formation energy", "method": {"name": "r²SCAN", "program": "dft", "known_error": "On magnetic metals in our tests, it missed measured formation enthalpies by 0.08 eV per atom and volumes by 2% on average. Its competing phases and elements may have used any of our builds. Put on one zero, their energies agreed within 0.13 meV per atom in nine of ten, but about one magnetic run in fifty ended in another state."}, "notes": ["A learned potential took the relaxation's first steps, and DFT finished it. No distortion of lower symmetry was looked for, except any that an order of spins or orbitals brings, so the crystal may be unstable against one.", "The values with spin–orbit coupling rest on a further run, with no atom moved and the spins started along c. All the others leave it out.", "The hull is built from a list of measured and predicted phases of these elements, in the same method. Most of those were relaxed by a learned potential and then loosely by DFT, which in a few left the potential's cell as it was.", "In our tests the cohesive energies of 22 transition metals missed by 0.4 eV per atom on average, and a compound carries its elements' errors in proportion.", "The states at the Fermi level are averaged over about 0.1 eV.", "A label such as Mn1 counts that element's sites, in the structure's order.", "The formation energy is relative to antiferromagnetic δ-Mn (lower in r²SCAN than its usual form), fcc Pd (ferromagnetic in r²SCAN, unlike the real metal; the moments lower that metal by about 10 meV per Pd atom) and fcc Pt.", "Our list of phases has no other structure of this formula, so none was compared.", "r²SCAN can give a metal moments that are too large, or that the real one lacks, and can choose the wrong order."], "values": {"formation_energy_eV_per_atom": -0.279, "energy_above_hull_meV_per_atom": 21, "cohesive_energy_eV_per_atom": 4.31, "band_gap_eV": 0.0, "states_at_fermi_level_per_eV_per_atom": 0.87, "unenhanced_sommerfeld_coefficient_mJ_per_K2_per_mol_of_atoms": 2.04, "density_g_per_cm3": 11.4, "volume_Å3_per_atom": 14.9, "magnetic_order": "ferromagnetic", "kind_of_order_is_decided_in_this_method": true, "net_moment_μB_per_formula_unit": 16.37, "formation_energy_with_spin_orbit_eV_per_atom": -0.279, "band_gap_with_spin_orbit_eV": 0.0, "states_at_fermi_level_with_spin_orbit_per_eV_per_atom": 0.89, "dimensions_of_bonding": 3, "is_polar": false, "nearest_neighbours_Å": {"Mn–Pd": 2.75, "Pd–Pd": 2.75, "Pd–Pt": 2.75}, "neighbours": {"Mn1 and Mn2": "12 Pd at 2.75 to 2.76 Å [cuboctahedron]", "Pd1, Pd3 and Pd4": "4 Mn at 2.75 to 2.76 Å and 8 Pd at 2.75 to 2.76 Å [cuboctahedron]", "Pd2": "4 Pt at 2.75 Å and 8 Pd at 2.79 Å [cuboctahedron]", "Pd5": "8 Pd (4 at 2.75, 2 at 2.76 and 2 at 2.79 Å), 2 Mn at 2.75 Å and 2 Pt at 2.79 Å [cuboctahedron]", "Pt": "12 Pd (4 at 2.75 and 8 at 2.79 Å) [cuboctahedron]"}, "shortest_distances_of_other_pairs_Å": {"Mn–Mn": 3.9, "Pt–Pt": 3.9, "Mn–Pt": 3.95}, "lowest_mixture_of_other_formulas": [{"formula": "MnPd5", "space_group": "Cmmm", "share_of_atoms": 0.656, "formation_energy_eV_per_atom": -0.261, "structure_is_by_analogy": true}, {"formula": "Mn3Pd11", "space_group": "Cmmm", "share_of_atoms": 0.219, "formation_energy_eV_per_atom": -0.321, "structure_is_from": "our own calculations"}, {"formula": "MnPdPt2", "space_group": "P4/mmm", "share_of_atoms": 0.125, "formation_energy_eV_per_atom": -0.466, "structure_is_from": "Alexandria"}], "energy_above_that_mixture_meV_per_atom": 21}, "structure": {"cell": {"a": 3.896, "c": 15.709}, "sites": [["Mn", "1a", 0, 0, 0], ["Mn", "2g", 0, 0, 0.2488], ["Pd", "1c", 0.5, 0.5, 0], ["Pd", "1d", 0.5, 0.5, 0.5], ["Pd", "2h", 0.5, 0.5, 0.2487], ["Pd", "4i", 0, 0.5, 0.1245], ["Pd", "4i", 0, 0.5, 0.3728], ["Pt", "1b", 0, 0, 0.5]], "relaxed_in": "r²SCAN", "before_relaxation": {"source": "a calculated one from the Alexandria database", "space_group": "P4/mmm", "cell": {"a": 3.925, "c": 15.778}, "sites": [["Mn", "1a", 0, 0, 0], ["Mn", "2g", 0, 0, 0.2484], ["Pd", "1c", 0.5, 0.5, 0], ["Pd", "1d", 0.5, 0.5, 0.5], ["Pd", "2h", 0.5, 0.5, 0.2483], ["Pd", "4i", 0, 0.5, 0.1242], ["Pd", "4i", 0, 0.5, 0.3723], ["Pt", "1b", 0, 0, 0.5]]}}, "notes_on_the_results": {"notes": ["The relaxed crystal is itself among the listed phases, one from Alexandria."]}, "run_times": {"relaxation_and_ground_state": ["The learned potential PET-OMat, first guess at the structure, which DFT may not use (16 atoms): 8 s on 4 vCPUs (Intel Xeon).", "r²SCAN single point, 6 runs (16 atoms, spin-polarised): from 19 s (32 k-points) to 42 s (196 k-points, light settings) on 4 vCPUs (AMD EPYC), summing to 3.3 min.", "r²SCAN single point, 16 runs (spin-polarised): from 14 s (16 atoms, 256 k-points, light settings) to 1.9 min (32 atoms, 128 k-points, light settings) on 16 vCPUs, summing to 12 min.", "r²SCAN relaxation, 4 runs (spin-polarised): from 21 s (16 atoms, 196 k-points, 4 steps) to 2.5 min (32 atoms, 576 k-points, 4 steps) on 16 vCPUs, summing to 6.5 min.", "r²SCAN single point with band energies (16 atoms, 1,152 k-points, bands at 111 k-points, spin-polarised): 66 s on 16 vCPUs (AMD EPYC).", "r²SCAN single point with density of states (16 atoms, 98 k-points, 784-point k-mesh for the density of states, spin-polarised): 25 s on 16 vCPUs (AMD EPYC).", "r²SCAN+SOC single point with density of states (16 atoms, 98 k-points, 784-point k-mesh for the density of states): 53 s on 16 vCPUs (AMD EPYC).", "Together these used 5.8 vCPU-hours."]}}